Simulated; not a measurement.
{"reaction": "SnMe3(vinyl) → SnHMe3 + C2H2", "what": "β-Hydride elimination from vinyl in trimethyl(vinyl)tin, in the gas", "ligands": {"Me": "methyl", "vinyl": "vinyl"}, "about": "Each species is calculated as one uncharged molecule in vacuum, in its lowest form found, whatever its form in a real solid, liquid or vapour. Molecules are chosen to fill series, and some have never been made.", "series": ["β-Hydride elimination from vinyl in MMe3(vinyl), in the gas", "β-Hydride elimination from X in SnMe3X, in the gas", "β-Hydride elimination from vinyl in Sn(vinyl)Z3, in the gas"], "method": {"program": "The DFT code, in Gaussian basis sets, with all electrons and scalar relativity (X2C).", "structures": "Shapes, conformers and spins were searched with the learned potential OrbMol-v2. The lowest few of each spin were then relaxed in PBE0-D3(BJ), which also gave the harmonic vibrations. That used x2c-TZVPPall on C and H, and the energies' basis on other atoms.", "energies": "Single points on those structures, each with a search for lower electronic states, in x2c-TZVPPall (quadruple zeta from K on) with added diffuse functions, and with no counterpoise correction. Open shells are unrestricted, and so is a singlet where that lowers it. Each species has the spin that is lowest in ωB97M-V, which is the main method. ωB97M(2) is a double hybrid.", "CCSD(T)": "On restricted Hartree–Fock orbitals, in x2c-TZVPPall, plus MP2's change on going to x2c-QZVPPall with added diffuse functions. Hf to Hg instead have cc-pwCVTZ-PP and cc-pwCVQZ-PP, with core potentials. The valence is correlated, with any shells just under it, and the rest is frozen. It isn't extrapolated to a complete basis.", "thermal_terms": "An ideal gas at 1 bar, of rigid rotors with PBE0-D3(BJ)'s unscaled harmonic vibrations. The entropy of modes under about 100 cm⁻¹ is damped by Grimme's formula. Only one conformer counts, so entropies and free energies of floppy molecules are rough. All the methods share these terms, and the spin–orbit shift.", "charges_and_bond_orders": "Intrinsic charges and spin populations come from the DFT code's own form of intrinsic atomic orbitals, and bond orders are Wiberg–Mayer indices in similar orbitals.", "spin_orbit_coupling": "Its shift is that of self-consistent two-component PBE0, in a triple-zeta basis with spin–orbit core potentials on heavy atoms. A light degenerate radical has its first-order lowering instead, and a free F, Cl or Br atom has its hydride's shift plus that lowering (an atom's from the DFT code's built-in PBE atom)."}, "check_against_measurements": "This kind of step is unchecked, as the check had no such case. On 16 measured enthalpies of reductive elimination (of H2, CH4, SiH4 or a halogen, mostly from groups 13 and 14), ωB97M-V is off by a mean of 11 kJ/mol (3.7%), and passes the marks that were set beforehand.", "check_of_the_search": "Of 139 random reactions that were searched again, with 2.5 times the effort and other random starts, 0 of 263 species and 2 of 32 saddles came out over 4 kJ/mol lower. The largest fall in a barrier was 41 kJ/mol (13%). The reaction enthalpies moved by a mean of 0.1 kJ/mol (0.04%). That leaves out 1 whose repeat hadn't ended.", "products_less_reactants": {"enthalpy_at_298_K_kJ_per_mol": {"ωB97M-V": 158.0, "PBE0-D3(BJ)": 176.5, "r²SCAN-D4": 167.2, "ωB97M(2)": 155.4, "CCSD(T)": 155.4}, "agreement": "The 5 values agree on its sign. They span 21 kJ/mol, or 13% of ωB97M-V's.", "its_parts_kJ_per_mol": {"ωB97M-V electronic energy": 176.2, "spin–orbit shift": 0.0, "PBE0-D3(BJ) zero-point energy": -20.3, "heating to 298 K": 2.2}, "PBE0-D3(BJ)_entropy_at_298_K_J_per_mol_K": 132, "ωB97M-V_Gibbs_energy_at_1_bar_kJ_per_mol": {"298 K": 119, "500 K": 90, "700 K": 61}, "D3(BJ)_dispersion's_part_of_PBE0's_value_kJ_per_mol": 9.7}, "barrier": {"path": "One step, in the reactant's spin, in which a hydrogen moves from the ligand's β carbon to the centre, through a four-membered ring. No other mechanism was searched, and one may be faster.", "search": "It's the lowest found in 16 tries with the learned potential OrbMol-v2, refined in PBE0-D3(BJ). It was followed downhill to both sides in PBE0-D3(BJ) too.", "check_against_measurements": "This reaction counts as unchecked, as the check had too few cases like it. A check on 9 measured activation energies (of β-hydride elimination from alkyls of B, Al and Ga, and of the decay of SiH4, Si2H6 and GeH4) missed its marks, as only 5 gave a saddle in PBE0. With ωB97M-V added for such saddles, 9 of the same cases give one, and ωB97M-V is off by a mean of 10 kJ/mol (6.3%), and most on Si2H6, whose saddle lies under its products. Its changes between like molecules are 83% off, and too few are clear for a verdict.", "from_the_separate_reactants_to_the_saddle_without_tunnelling": {"enthalpy_at_298_K_kJ_per_mol": {"ωB97M-V": 330.9, "PBE0-D3(BJ)": 317.8, "r²SCAN-D4": 303.3, "ωB97M(2)": 335.9, "CCSD(T)": 333.4}, "agreement": "The 5 values agree on its sign. They span 33 kJ/mol, or 10% of ωB97M-V's.", "its_parts_kJ_per_mol": {"ωB97M-V electronic energy": 349.3, "spin–orbit shift": -0.2, "PBE0-D3(BJ) zero-point energy": -17.6, "heating to 298 K": -0.6}, "PBE0-D3(BJ)_entropy_at_298_K_J_per_mol_K": 1, "ωB97M-V_Gibbs_energy_at_1_bar_kJ_per_mol": {"298 K": 331, "500 K": 330, "700 K": 329}, "D3(BJ)_dispersion's_part_of_PBE0's_value_kJ_per_mol": -0.3}, "saddle_in_PBE0-D3(BJ)": {"imaginary_wavenumber_cm⁻¹": 304, "breaking": [{"bond": "C–H", "length_Å": 1.261, "order": 0.6}, {"bond": "Sn–C", "length_Å": 3.329, "order": 0.2}], "forming": [{"bond": "Sn–H", "length_Å": 1.924, "order": 0.33}], "moving_hydrogen's_intrinsic_charge_e": 0.03, "centre's_intrinsic_charge_e": 1.18, "atoms_Å": "Sn 0.000 0.000 0.000; C -2.052 0.423 -0.401; H -2.689 -0.307 0.096; H -2.239 0.383 -1.475; H -2.283 1.418 -0.026; C 1.406 1.544 -0.301; H 2.372 1.146 -0.603; H 1.451 2.029 0.689; H 1.047 2.270 -1.027; C 0.559 -1.982 -0.616; H 1.587 -2.188 -0.322; H -0.102 -2.717 -0.160; H 0.476 -2.057 -1.701; C -0.296 0.825 2.670; C 0.151 2.025 2.638; H -1.033 0.210 3.176; H 0.241 -0.024 1.909; H -0.129 2.789 3.356"}}, "rates": {"method": "Transition-state theory for this one path, with no tunnelling or recrossing. It's capped where the step or its reverse would outrun the collisions of hard spheres 5 Å across. It's the forward rate alone, in the high-pressure limit, so a small molecule at a reactor's pressure can be far slower, and a surface far faster. The rates aren't checked against measurements, and an error of 10 kJ/mol changes one 8-fold at 300 °C. The methods share their entropies, whose error can be tenfold too, and isn't in the spread.", "200 °C": {"log10_of_the_rate_per_s": {"ωB97M-V": -23.4, "PBE0-D3(BJ)": -22.0, "r²SCAN-D4": -20.4, "ωB97M(2)": -24.0, "CCSD(T)": -23.7}, "spread_across_methods_in_powers_of_ten": 3.6, "in_ωB97M-V": {"set_by": "the saddle", "ΔH_kJ_per_mol": 331, "log10_of_the_prefactor_of_exp(−ΔH/RT)_per_s": 13.1}}, "300 °C": {"log10_of_the_rate_per_s": {"ωB97M-V": -17.0, "PBE0-D3(BJ)": -15.8, "r²SCAN-D4": -14.4, "ωB97M(2)": -17.4, "CCSD(T)": -17.2}, "spread_across_methods_in_powers_of_ten": 3.0, "in_ωB97M-V": {"set_by": "the saddle", "ΔH_kJ_per_mol": 331, "log10_of_the_prefactor_of_exp(−ΔH/RT)_per_s": 13.2}}, "400 °C": {"log10_of_the_rate_per_s": {"ωB97M-V": -12.4, "PBE0-D3(BJ)": -11.4, "r²SCAN-D4": -10.2, "ωB97M(2)": -12.8, "CCSD(T)": -12.6}, "spread_across_methods_in_powers_of_ten": 2.5, "in_ωB97M-V": {"set_by": "the saddle", "ΔH_kJ_per_mol": 331, "log10_of_the_prefactor_of_exp(−ΔH/RT)_per_s": 13.3}}}, "species": [{"species": "SnMe3(vinyl)", "name": "trimethyl(vinyl)tin", "formula": "C5H12Sn", "spin": "singlet", "starts_relaxed": {"by the learned potential": 32, "by DFT, until clearly higher": 2}, "in_PBE0-D3(BJ)": {"bonds_to_the_centre": [{"ligand": "Me", "count": 3, "distances_Å": {"Sn–C": 2.148}, "bond_order": 0.87, "relaxed_force_constant_N_per_m": 212, "ligand's_intrinsic_charge_e": -0.29}, {"ligand": "vinyl", "count": 1, "distances_Å": {"Sn–C": 2.136}, "bond_order": 0.85, "relaxed_force_constant_N_per_m": 221, "ligand's_intrinsic_charge_e": -0.3}], "angles_degrees": {"C–Sn–C": [107, 109, 110]}, "centre's_charge_e": {"intrinsic": 1.18, "Bader": 1.62}, "dipole_moment_D": 0.25, "highest_filled_level_eV": -7.4, "orbital_gap_eV": 7.08, "zero_point_energy_kJ_per_mol": 392.5, "entropy_at_298_K_J_per_mol_K": 437, "strongest_harmonic_infrared_bands_[cm⁻¹,km/mol]": [[530, 63], [720, 45], [780, 153], [3060, 36], [3154, 46]], "atoms_Å": "Sn 0.000 0.000 0.000; C -1.736 0.618 -1.103; H -2.614 0.068 -0.766; H -1.592 0.428 -2.167; H -1.914 1.684 -0.958; C 1.716 1.134 -0.610; H 1.912 0.976 -1.670; H 2.596 0.824 -0.045; H 1.548 2.197 -0.442; C 0.336 -2.097 -0.321; H 1.220 -2.423 0.227; H -0.521 -2.674 0.024; H 0.487 -2.296 -1.382; C 0.476 1.170 2.795; C -0.306 0.367 2.082; H 0.312 1.351 3.855; H 1.324 1.690 2.357; H -1.136 -0.121 2.590"}}, {"species": "SnHMe3", "name": "hydridotrimethyltin", "formula": "C3H10Sn", "spin": "singlet", "starts_relaxed": {"by the learned potential": 16, "by DFT, until clearly higher": 1}, "in_PBE0-D3(BJ)": {"bonds_to_the_centre": [{"ligand": "H", "count": 1, "distances_Å": {"Sn–H": 1.722}, "bond_order": 0.92, "relaxed_force_constant_N_per_m": 208, "ligand's_intrinsic_charge_e": -0.17}, {"ligand": "Me", "count": 3, "distances_Å": {"Sn–C": 2.146}, "bond_order": 0.89, "relaxed_force_constant_N_per_m": 214, "ligand's_intrinsic_charge_e": -0.29}], "angles_degrees": {"C–Sn–C": [110], "C–Sn–H": [109]}, "centre's_charge_e": {"intrinsic": 1.03, "Bader": 1.55}, "dipole_moment_D": 0.58, "highest_filled_level_eV": -7.83, "orbital_gap_eV": 7.56, "zero_point_energy_kJ_per_mol": 300.8, "entropy_at_298_K_J_per_mol_K": 370, "strongest_harmonic_infrared_bands_[cm⁻¹,km/mol]": [[513, 147], [765, 155], [787, 101], [1889, 217], [3155, 43]], "atoms_Å": "Sn 0.000 0.000 0.000; H -1.042 -1.278 0.495; C 1.783 -0.826 -0.864; H 2.446 -0.023 -1.187; H 1.535 -1.443 -1.728; H 2.308 -1.441 -0.134; C -1.004 1.217 -1.455; H -1.919 1.633 -1.033; H -0.357 2.038 -1.764; H -1.262 0.625 -2.333; C 0.515 1.197 1.705; H -0.380 1.625 2.156; H 1.028 0.592 2.452; H 1.176 2.009 1.400"}}, {"species": "C2H2", "name": "acetylene", "formula": "C2H2", "smiles": "C#C", "spin": "singlet"}], "run_times": ["search over shapes, conformers and spins, with the learned potential OrbMol-v2, 3 runs (4 to 18 atoms): 14 to 158 s each on 4 vCPUs (AMD EPYC).", "PBE0-D3(BJ) relaxations and vibrations, in the DFT code (18 atoms): 275 s on 8 vCPUs (AMD EPYC).", "single points in four functionals, with PBE0's charges and bond orders, in the DFT code, 2 runs (18 atoms): 129 to 135 s each on 8 vCPUs (AMD EPYC).", "PBE0-D3(BJ) relaxations and vibrations, in the DFT code, 2 runs (4 to 14 atoms): 8 to 156 s each on 4 vCPUs (AMD EPYC).", "single points in four functionals, with PBE0's charges and bond orders, in the DFT code, 2 runs (4 to 14 atoms): 18 to 93 s each on 4 vCPUs (AMD EPYC).", "PBE0 single points without and with spin–orbit coupling, in the DFT code, 4 runs (4 to 18 atoms): 5 to 15 s each on 4 vCPUs (AMD EPYC).", "CCSD(T) in a triple-zeta basis, and MP2 in a quadruple-zeta one, in the DFT code, 3 runs (14 to 18 atoms): 51 to 231 s each on 16 vCPUs (AMD EPYC).", "CCSD(T) in a triple-zeta basis, and MP2 in a quadruple-zeta one, in the DFT code (4 atoms): 8 s on 4 vCPUs (AMD EPYC).", "search for the saddle point, with the learned potential OrbMol-v2 (18 atoms): 259 s on 4 vCPUs (AMD EPYC).", "PBE0-D3(BJ) saddle search and vibrations, in the DFT code (18 atoms): 469 s on 8 vCPUs (AMD EPYC)."]}